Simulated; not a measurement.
{"formula": "La4Si2O7S3", "space_group": "I4_1/amd", "property": "effective masses", "method": {"name": "r²SCAN without spin–orbit coupling or phonons, as the bare bands' conductivity masses, averaged over each edge's carriers at 300 K", "program": "The DFT code and BoltzTraP2 26.3.1"}, "notes": ["A carrier's mass is the harmonic mean over directions.", "The distance to the next band is the least at one k-point, among the states within 0.1 eV of the edge.", "A density-of-states mass gives the effective density of states at 300 K, and can lie under the conductivity mass where a band isn't parabolic.", "Coordinates of k are in the reciprocal axes of the conventional cell.", "The remaining notes are on the crystal's structure and ground state.", "The gap in r²SCAN is typically 20 to 30% too narrow, by our tests."], "caution": "Some of these results are doubtful; see the notes after them.", "structure": {"origin_choice": 2, "cell": {"a": 12.159, "c": 14.443}, "sites": [["La", "16g", 0.1709, 0.4209, 0.875], ["La", "16h", 0, 0.0124, 0.3424], ["Si", "16h", 0, 0.1266, 0.0977], ["O", "8e", 0, 0.25, 0.1435], ["O", "16h", 0, 0.0264, 0.1742], ["O", "32i", 0.1164, 0.11, 0.044], ["S", "4a", 0, 0.75, 0.125], ["S", "4b", 0, 0.25, 0.375], ["S", "16f", 0.3506, 0, 0]], "relaxed_in": "r²SCAN", "starting_structure": "a measured one from the Crystallography Open Database"}, "values": {"electron_mass_mₑ": 4.3, "electron_masses_by_direction_mₑ": {"in the ab plane": 6.4, "along c": 2.7}, "electron_density_of_states_mass_mₑ": 6.3, "effective_density_of_conduction_states_at_300_K_per_cm3": 4e+20, "conduction_bottom_at": "Γ", "distance_to_the_next_conduction_band_eV": 0.0, "hole_mass_mₑ": 26, "hole_masses_by_direction_mₑ": {"in the ab plane": 44, "along c": 15}, "hole_density_of_states_mass_mₑ": 12, "effective_density_of_valence_states_at_300_K_per_cm3": 1.1e+21, "valence_top_at": "near k = (0, 0, 0.53)", "distance_to_the_next_valence_band_eV": 0.0}, "ground_state": {"method": "r²SCAN", "program": "dft", "energy_above_hull_meV_per_atom": 0, "magnetic_order": "none"}, "notes_on_the_results": {"notes": ["HSE06 puts the valence top at Γ, so the holes' masses may differ from these."], "on_the_method": {"known_error": "We have no test on bands as narrow as its electrons' and holes', whose masses depend strongly on the functional, and whose real carriers often hop as small polarons."}}, "run_times": {"this_property": ["r²SCAN single point with band energies, 6 runs (64 atoms, 2×2×2 k-mesh): from 15 s (bands at 2 k-points) to 9.4 min (bands at 320 k-points) on 16 vCPUs (AMD EPYC), summing to 21 min.", "BoltzTraP2, band interpolation and Boltzmann transport (64 atoms, 11 bands, 102 irreducible k-points): 4 s on 4 vCPUs (AMD EPYC).", "Together these used 5.6 vCPU-hours."]}}